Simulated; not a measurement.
{"material": "amorphous Sb₃₃Ge₁₇S₅₀", "nominal_atomic_percent": {"Ge": 17.0, "S": 50.0, "Sb": 33.0}, "how_its_cells_were_made": "A learned potential (a NEP) cooled 6 melts of about 100 atoms (starting temperature 1200 K) at 0.7 K/ps, under 0.3 GPa, and another, PET-MAD, annealed them. VASP, in r²SCAN+rVV10 without spin, then relaxed each glass's atoms and volume at 0 K. The melts were cooled under a load, which was chosen to bring six trial glasses near their measured densities. So fast a quench leaves more disorder than a real glass has, and the composition may really crystallise or unmix.", "cell": "Number 1 of 6. One cell's values scatter about the glass's.", "atoms_in_the_cell": {"Ge": 17, "S": 49, "Sb": 32}, "structure": {"method": "A learned potential's quench, last relaxed in r²SCAN+rVV10 by our DFT code.", "cubic_cell_side_angstrom": 13.911, "positions_angstrom": {"Ge": [[2.71, 7.59, 11.18], [4.47, 4.96, 9.33], [4.66, 1.52, 12.21], [2.35, 0.93, 11.69], [0.78, 3.77, 9.73], [10.38, 0.19, 12.48], [3.3, 9.96, 7.67], [9.53, 9.6, 5.61], [10.97, 8.68, 3.86], [7.81, 5.27, 9.71], [3.68, 0.3, 4.66], [12.23, 2.68, 3.5], [1.82, 11.33, 12.68], [5.49, 2.87, 10.33], [9.5, 2.51, 1.22], [7.79, 8.79, 13.57], [10.89, 5.61, 2.09]], "S": [[9.57, 7.25, 2.74], [7.19, 12.08, 6.85], [0.98, 2.81, 11.74], [12.1, 8.6, 8.25], [11.2, 1.34, 2.01], [3.68, 10.72, 3.02], [13.77, 5.82, 9.74], [2.39, 0.39, 9.54], [2.49, 7.17, 0.62], [3.6, 10.34, 13.73], [0.08, 3.21, 2.3], [7.54, 9.54, 1.8], [12.78, 6.65, 1.22], [9.55, 7.74, 12.99], [0.18, 4.4, 5.63], [0.12, 10.05, 13.41], [12.67, 11.59, 5.87], [1.93, 9.09, 5.84], [5.58, 13.74, 3.62], [11.45, 12.75, 13.86], [2.51, 10.95, 10.64], [5.93, 7.46, 13.23], [3.02, 12.64, 6.17], [8.66, 1.22, 13.51], [10.11, 4.5, 0.31], [1.94, 0.15, 3.29], [12.59, 7.43, 4.8], [3.12, 7.71, 8.9], [12.3, 1.37, 5.32], [7.76, 2.88, 2.54], [7.38, 10.75, 12.55], [11.81, 1.56, 11.51], [3.81, 2.25, 5.67], [6.73, 7.24, 10.09], [10.93, 4.42, 3.96], [13.01, 11.76, 10.33], [5.27, 13.27, 11.86], [2.51, 4.06, 8.28], [13.21, 2.62, 8.47], [11.88, 10.04, 2.37], [3.53, 5.91, 5.83], [9.5, 13.04, 10.74], [3.5, 5.47, 11.47], [4.92, 1.99, 0.47], [1.3, 13.44, 13.16], [7.15, 3.95, 11.4], [5.33, 9.2, 6.69], [5.16, 5.28, 2.37], [9.59, 2.56, 9.07]], "Sb": [[10.71, 11.24, 7.32], [8.11, 8.94, 9.05], [2.4, 4.82, 13.83], [0.44, 7.43, 3.1], [4.05, 8.17, 4.92], [9.16, 13.53, 6.45], [10.95, 5.76, 7.32], [7.38, 11.84, 0.9], [11.99, 12.23, 3.57], [11.85, 10.82, 12.29], [1.76, 11.71, 4.23], [10.61, 8.3, 10.4], [6.47, 3.99, 0.72], [7.39, 10.87, 4.68], [9.16, 12.98, 3.65], [13.57, 4.96, 13.33], [0.1, 9.73, 9.24], [11.05, 0.58, 9.36], [6.64, 0.96, 8.9], [4.5, 9.55, 11.56], [4.56, 13.02, 9.47], [6.85, 4.64, 7.15], [10.43, 5.44, 10.12], [0.05, 7.67, 11.54], [4.8, 7.6, 1.51], [1.64, 4.69, 3.67], [0.55, 2.06, 6.39], [6.25, 1.95, 6.27], [4.53, 12.62, 1.62], [8.65, 7.37, 6.7], [9.44, 3.35, 6.73], [1.57, 6.38, 7.35]]}}, "density": {"method": "The volume that VASP's r²SCAN+rVV10 gave after the learned potential's quench.", "known_error": "It was about 4% under the measured density in 32 chalcogenide glasses and films.", "g_per_cm3": 4.13}, "thermal_conductivity": {"method": "Calculated by the harmonic theory of Allen and Feldman, in r²SCAN+rVV10 without spin, by our plane-wave PAW DFT code. That relaxed the cell's atoms again at its volume, to 0.003 eV/Å, and found its force constants by perturbation theory, at 300 eV and Γ. They were interpolated to 4×4×4 wavevectors, with the long-ranged forces of the Born charges. A mode's diffusivity sums its couplings to the others by the heat flux, and we gave that sum's delta function a Gaussian's standard deviation of 0.49 meV, which is four spacings of the lower half of the modes. The modes have Bose–Einstein statistics, and the structure is frozen at every temperature. Anharmonicity, the long free paths of sound waves, any electrons' heat and a film's interfaces are left out.", "known_error": "It usually reads low, and it failed its check on changes. For about 35 chalcogenide glasses and films at room temperature, it gave a median of about 0.75 of the measured value, and 0.6 to 1.15 for eight in ten. Most bulk selenides read about 0.7, as did Ge₂Sb₂Te₅, the best-measured film, while one laboratory's films and two Te-rich glasses mostly read high. It followed the changes among bulk Ge–Ga–Se glasses, but among like tellurides it did worse than assuming none. Other temperatures are unchecked, and many such glasses soften or crystallise below 600 K.", "cautions": ["Some of these results are doubtful; see the notes after them."], "at_300_k_w_per_m_k": 0.162, "along_x_y_and_z_at_300_k_w_per_m_k": [0.15, 0.186, 0.151], "by_temperature_w_per_m_k": {"100 K": 0.137, "150 K": 0.15, "200 K": 0.156, "250 K": 0.16, "300 K": 0.162, "400 K": 0.165, "500 K": 0.166, "600 K": 0.166}, "notes_on_the_results": {"cautions": ["In this cell, some interpolated modes away from Γ are imaginary, and are left out."]}}, "dielectric_response": {"method": "Perturbation theory in r²SCAN+rVV10 by our DFT code, on one shifted k-point, with the ions' part from the harmonic modes at Γ. One soft mode can dominate that part in a cell.", "known_error": "These weren't checked against measurements, and defect levels in a quenched cell's gap can inflate them. In 99 chalcogenide cells the electronic constant was a median 6% above that of a method in VASP, and the static one 9%. In this cell, the program warned that the k-points may be too few for this response.", "electronic_dielectric_constant": 9.84, "static_dielectric_constant": 17.3, "mean_born_charges_e": {"Ge": 2.26, "S": -1.95, "Sb": 1.79}}, "run_times": ["r²SCAN+rVV10 relaxation, perturbation theory with a field and Allen–Feldman sums in our DFT code (98 atoms): 748 s on 16 vCPUs (AMD EPYC)."]}